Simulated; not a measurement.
{"formula": "RbBaMnO4", "space_group": "Pnma", "property": "orbital make-up of the electronic states", "method": {"name": "r²SCAN+U (U = 1.7 eV on Mn), with Löwdin's projections of the states", "program": "our DFT code", "known_error": "In our tests on eleven compounds of Cr to Ni, VASP's U, which acts on other orbitals than our DFT code's, gave the d states 1 to 9 points more of the valence edge, in one made the lowest empty state another band's, and moved the d states' centre up by up to 0.4 eV and the anion's p down by up to 0.6 in the five where those were compared, while another choice of orbitals often changes a share by 10 to 60% of itself."}, "notes": ["Our DFT code projects the states on free atoms' orbitals, made orthogonal by Löwdin's method, and our own script averages over energy, so counts and shares are approximate.", "A shell's centre is the mean energy of the middle 80% of its filled states, over all its element's atoms, and its marks are the means around their 10% and 90% points. Its count includes its share of the bonds, so a formally empty shell has one too.", "What a shell has below the lowest energy that is counted, as in the 2s bands of N, O and F, is left out, so its count can be short.", "Energies are from the valence-band top, and states are counted down to −12 eV, or −17 for Rb 4p and Ba 5p. A shell may have gaps between its marks, so its centre is a mean and needn't be a level. Weight in a distant band can pull a mark far out, and the centre too.", "The U lowers the filled states of the shell that it acts on and raises the empty ones, so these figures depend on its size.", "The shares of the highest filled and the lowest empty state are means over any states that are degenerate with them. Those within 0.3 eV can differ, since a flatter band nearby can outweigh that state.", "The rest of the states lies in shells that aren't named, such as most elements' outer s, or in no orbital, as between the atoms. Most metals' empty p shells aren't projected on, so their neighbours' counts and shares take in part of that weight.", "The empty d shell of Ba is projected on for the shares, and not for the counts.", "The d shell of Ba is wide enough to take in part of the neighbours' states, so its weight in the filled states can be too high.", "These states are calculated without spin–orbit coupling, which would split Ba 5p and Rb 4p.", "The remaining notes are on the crystal's structure and ground state.", "In our tests on oxides, the gap in r²SCAN with a U missed measured ones by 0.5 eV on average, and was about as often too wide as too narrow.", "r²SCAN+U can choose the wrong magnetic order, or give one to a crystal that really has none."], "caution": "The crystal's structure or ground state is in some doubt; see the notes after the results.", "values": {"filled_shells": {"Rb 4p": {"electrons_per_atom": 6.0, "centre_eV": -10.0, "lower_mark_eV": -10.1, "upper_mark_eV": -9.9}, "Ba 5p": {"electrons_per_atom": 5.9, "centre_eV": -11.38, "lower_mark_eV": -11.5, "upper_mark_eV": -10.5}, "Mn 3d": {"electrons_per_atom": 4.8, "centre_eV": -4.37, "lower_mark_eV": -5.6, "upper_mark_eV": -1.0}, "O 2p": {"electrons_per_atom": 5.0, "centre_eV": -2.91, "lower_mark_eV": -4.7, "upper_mark_eV": -1.2}}, "shares_within_0.3_eV_of_the_valence_band_top_percent": {"O 2p": 62, "Mn 3d": 33, "Ba 5d": 2, "the rest": 3}, "shares_within_0.3_eV_of_the_conduction_band_bottom_percent": {"Mn 3d": 50, "O 2p": 39, "Ba 5d": 4, "the rest": 7}, "shares_of_the_highest_filled_state_percent": {"O 2p": 66, "Mn 3d": 31, "the rest": 3}, "shares_of_the_lowest_empty_state_percent": {"Mn 3d": 53, "O 2p": 35, "Ba 5d": 4, "the rest": 8}, "other_spins_edge_below_the_valence_band_top_eV": 1.25, "other_spins_edge_above_the_conduction_band_bottom_eV": 0.81, "top_and_bottom_have_opposite_spins": false}, "structure": {"cell": {"a": 7.905, "b": 5.876, "c": 10.315}, "sites": [["Rb", "4c", 0.1547, 0.25, 0.0852], ["Ba", "4c", 0.4939, 0.25, 0.8075], ["Mn", "4c", 0.2303, 0.25, 0.4165], ["O", "4c", 0.0171, 0.25, 0.4204], ["O", "4c", 0.303, 0.25, 0.5714], ["O", "8d", 0.2039, 0.5122, 0.8392]], "relaxed_in": "r²SCAN+U (U = 1.7 eV on Mn)", "starting_structure": "a calculated one from the Materials Project"}, "ground_state": {"method": "r²SCAN+U", "program": "our DFT code", "energy_above_hull_meV_per_atom": 0, "magnetic_order": "ferromagnetic", "kind_of_order_is_decided_in_this_method": false}, "notes_on_the_results": {"notes": ["The highest energy at which Rb 4p holds most of the states is −9.83 eV, and the next band begins 4.10 eV above that. The highest energy at which Ba 5p holds most of the states is −11.18 eV, and the next band begins 1.00 eV above that.", "The remaining notes are on the crystal's structure and ground state.", "The magnetic order is undecided, since the lowest states are too close to rank with confidence.", "The gap depends on the order: in r²SCAN+U and on the same k-points, another state, with opposed spins and no net moment, has a gap that is 0.11 eV wider.", "The electrons with a U may settle in several states, and this is the lowest that a search found in this cell."]}, "run_times": {"this_property": ["Our DFT code, r²SCAN+U single point with density of states, 2 runs (28 atoms, 60 k-points, 420-point k-mesh for the density of states, spin-polarised): 1.8 to 3.0 min each on 16 vCPUs (AMD EPYC).", "Of these, the runs added for the analysis of the shells (methods run: r²SCAN+U) used 29 vCPU-minutes.", "Of these, the runs added for the analysis of the band edges (methods run: r²SCAN+U) used 48 vCPU-minutes.", "A calculation may also rest on runs that weren't added for it."]}}